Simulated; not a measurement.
{"formula": "Pd(SO4)2", "space_group": "C2/m", "property": "band gap under pressure", "method": {"name": "r²SCAN+rVV10, from cells of slightly less and more volume with the shape and atoms relaxed, at 0 K", "program": "dft", "known_error": "In our tests of r²SCAN on nine mostly stiff crystals without moments, the gap's dE/d ln V was on average 1.0 eV from the measured one and its dE/dP 7 meV per GPa, though a soft crystal's error per GPa can be many times that."}, "notes": ["Its molecules, chains or layers are only weakly bound to one another, so the modulus, and any slope per GPa, is rough.", "The remaining notes are on the crystal's structure and ground state.", "In our tests on compounds of Rh, Ir, Pd, Pt or Au with oxygen or a halogen, the gap in r²SCAN+rVV10 was typically 30 to 50% narrower than HSE06's, which may itself be too wide."], "caution": "Some of these results are doubtful; see the notes after them.", "structure": {"cell": {"a": 9.518, "b": 6.59, "c": 4.55, "beta": 100.8}, "sites": [["Pd", "2a", 0, 0, 0], ["S", "4i", 0.1966, 0, 0.6576], ["O", "4i", 0.1748, 0, 0.321], ["O", "4i", 0.3467, 0, 0.7636], ["O", "8j", 0.115, 0.1754, 0.7654]], "relaxed_in": "r²SCAN+rVV10", "starting_structure": "a calculated one from the Alexandria database"}, "values": {"gap_slope_with_pressure_meV_per_GPa": 7.5, "gap_slope_with_log_volume_eV": -0.12, "least_direct_gap_slope_with_log_volume_eV": 0.56, "hydrostatic_bulk_modulus_GPa": 16.5}, "ground_state": {"method": "r²SCAN+rVV10", "program": "dft", "energy_above_hull_meV_per_atom": 0, "band_gap_eV": 1.58, "magnetic_order": "none"}, "notes_on_the_results": {"notes": ["With 2% less and more volume (steps of 0.02 in ln V), and the shape and atoms relaxed, the pressure changes by +0.37 and −0.29 GPa, which is a bulk modulus of 16.5 GPa. Each 1% of volume changes a by 0.48%, b by 0.48% and c by 0.01%, and the angles too.", "The r²SCAN+rVV10 gap changes by 0 meV when squeezed and by −5 meV when stretched, so dE/d ln V is −0.12 eV and dE/dP is 7.5 meV per GPa. The two sides differ, so that slope is rough.", "The least direct gap changes by −11 meV when squeezed and by +11 meV when stretched, so its dE/d ln V is 0.56 eV and its dE/dP is −34.3 meV per GPa.", "A slope of under 1 eV in the volume is within the method's error, so even its sign is unsure.", "The remaining notes are on the crystal's structure and ground state.", "The crystal's relaxation moved far from the starting structure.", "Learned potentials relaxed some other structures of this formula and put them higher, and DFT didn't calculate them, so one may still be lower."]}, "run_times": {"this_property": ["r²SCAN+rVV10 relaxation in a fixed cell, 9 runs (11 atoms, 288 k-points): from 7 s (1 step) to 15 s (5 steps) on 16 vCPUs (AMD EPYC), summing to 1.7 min.", "r²SCAN+rVV10 single point with band energies, 3 runs (11 atoms, bands at 78 k-points): from 12 s to 13 s (both of those: 64 k-points) on 4 vCPUs (AMD EPYC), summing to 37 s.", "Together these used 29 vCPU-minutes."]}}